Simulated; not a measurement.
{"formula": "V4O9", "space_group": "Pnma", "property": "plasma frequency and Fermi velocity", "method": {"name": "r²SCAN+U (U = 1 eV on V)", "program": "The DFT code and BoltzTraP2 26.3.1", "known_error": "In our tests on 28 metals, its plasma frequencies missed the measured ones by 13% in the median and were mostly too high, most of all in the magnets Fe and FeSn, at 1.7 and 2.6 times the measured."}, "notes": ["BoltzTraP2 interpolated the bands from 180 irreducible k-points. The sums over the Fermi surface are at 300 K, without spin–orbit coupling. The plasma frequency is Drude's, unscreened. All electrons are taken to have one mean free path λ, which isn't calculated. Correlations that make electrons heavier are left out.", "These figures depend on the U, and this method can leave a real Mott insulator metallic.", "These are the figures of the magnetic order that is given, and can change much with that order.", "The remaining notes are on the crystal's structure and ground state.", "r²SCAN+U can choose the wrong magnetic order, or give one to a crystal that really has none.", "A U can give moments to a compound with one d electron that really has none, as it does the metal SrVO₃, and VO₂, whose ions really pair."], "caution": "Some of these results are doubtful; see the notes after them.", "structure": {"cell": {"a": 17.733, "b": 3.624, "c": 9.398}, "sites": [["V", "4c", 0.0067, 0.25, 0.2292], ["V", "4c", 0.1838, 0.25, 0.0447], ["V", "4c", 0.3334, 0.25, 0.2951], ["V", "4c", 0.4194, 0.25, 0.96], ["O", "4c", 0.0511, 0.25, 0.4501], ["O", "4c", 0.1073, 0.25, 0.1423], ["O", "4c", 0.1558, 0.25, 0.8425], ["O", "4c", 0.2609, 0.25, 0.1851], ["O", "4c", 0.2978, 0.25, 0.4875], ["O", "4c", 0.3338, 0.25, 0.9145], ["O", "4c", 0.4116, 0.25, 0.1564], ["O", "4c", 0.454, 0.25, 0.4089], ["O", "4c", 0.4761, 0.25, 0.7761]], "relaxed_in": "r²SCAN+U (U = 1 eV on V)", "starting_structure": "a measured one from the Crystallography Open Database"}, "values": {"plasma_frequency_eV": 1.31, "rms_fermi_velocity_1e5_m_per_s": 2.8, "resistivity_times_mean_free_path_1e-16_ohm_m2": 80.6, "lowest_plasma_frequency_eV": 0.06, "highest_plasma_frequency_eV": 2.27, "resistivity_times_mean_free_path_along_best_axis_1e-16_ohm_m2": 26.9, "resistivity_times_mean_free_path_along_worst_axis_1e-16_ohm_m2": null, "spin_polarisation_of_current_percent": 100}, "ground_state": {"method": "r²SCAN+U", "program": "dft", "energy_above_hull_meV_per_atom": 9, "magnetic_order": "ferromagnetic", "kind_of_order_is_decided_in_this_method": false}, "notes_on_the_results": {"notes": ["The plasma frequency is 2.27 eV along b, 0.07 along c and 0.06 along a, with a root mean square of 1.31.", "The resistivity times λ is 26.9 × 10⁻¹⁶ Ω m² along b, 30000 along c and 44000 along a, with a harmonic mean of 80.6. A product of over 999 isn't given as a value, since it is only rough, and the k-mesh's noise can make it far too low.", "The mean plasma frequency is 1.31 eV for the majority spin and 0.00 eV for the minority spin, which add in squares. In these sums the two spins have 0.10 and 0.00 states per eV and atom. With one relaxation time, the current's spin polarisation is 100%, in favour of the majority spin.", "A plasma frequency under 0.2 eV may be mostly the k-mesh's noise.", "Its free electrons move almost only along one direction. Such a metal often opens a gap by a Peierls distortion, which needs a larger cell or less symmetry than the relaxation allows.", "The remaining notes are on the crystal's structure and ground state.", "Started from a learned potential's guess instead, DFT relaxes the crystal into another form, with space group Pnma and 11.74 Å³ per atom, which is 3 meV per atom lower.", "The magnetic order is undecided, since the lowest states are too close to rank with confidence.", "The crystal comes out as a metal with its U, which suits insulators: a U favours moments, and an order of charges or orbitals that would open a gap can be missed."]}, "run_times": {"this_property": ["r²SCAN+U single point with band energies, 7 runs (52 atoms, 144 k-points, spin-polarised): from 2.8 min (bands at 34 k-points) to 13 min (bands at 160 k-points) on 16 vCPUs, summing to 44 min.", "BoltzTraP2, band interpolation and Boltzmann transport, 3 runs (52 atoms, 12 bands): from 2 s (34 irreducible k-points) to 2 s (180 irreducible k-points) on 4 vCPUs (Intel Xeon), summing to 6 s.", "Together these used 12 vCPU-hours."]}}